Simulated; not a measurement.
{"step": "Si• + H₂ → Si–H + H", "site": "a dangling bond on Si, backed by three O", "place": "3.3 Å into the amorphous SiO₂ from interface 1, Si(001) under SiO₂", "stack": "SiO₂ on Si(001) (model 4)", "series": ["a molecule that passivates one dangling bond and frees an H atom (at H128, a dangling bond on Si, backed by three O) in a stack of SiO₂ on Si(001) (model 4), by the molecule", "the step X• + H₂ → X–H + H (X is the site's own atom), at the dangling bonds in a stack of SiO₂ on Si(001) (model 4)"], "model": "The clean cell has 280 atoms and is 11.5 × 11.5 Å in the plane. It repeats 18 Å of Si and 16 Å of amorphous SiO₂, with no vacuum. In the plane the Si has r²SCAN's lattice constant (a = 5.444 Å). The film is one small, fully bonded network of about 2.2 g/cm³, which stands in for the glass. The channel's atoms with one, two and three bonds to O number 1, 5 and 6 at interface 1, and 3, 2 and 6 at interface 2. The cell is one of 48 networks that were annealed by switching bonds under a model of springs, with six H atoms on chosen sorts of site. The learned potential PET-MAD relaxed the lowest, and r²SCAN chose among eight for a low energy, a clean gap, a small field in the channel and a usual density. The cell was aged until 47 anneals and pushes with PET-MAD proposed nothing that r²SCAN put 0.01 eV lower. r²SCAN then relaxed its atoms and its period. A real interface has many local structures, and this is only one.", "method": "Plane-wave PAW DFT in our DFT code, with waves that fade out about a cutoff of 510 eV and end at 561, the one k-point (¼, ¼, ¼) and 0.01 eV of Gaussian smearing. A model of springs sketched routes for this step, with its possible partners and the sides from which they meet. A learned potential followed those, and proposed 3 routes. The meta-GGA r²SCAN took a single point at each one's top, and relaxed the ends of each, with all atoms free in a fixed lattice. It ran a climbing-image nudged elastic band of five inner images on 3 of them, and the one with about the lowest top is given, with a preference for the named bonds and for low ends. The screened hybrid HSE06 then relaxed that route's ends and band again. The values in the double range-separated hybrid HISS and the long-range corrected hybrid LC-ωPBE are single points on HSE06's structures. The values in r²SCAN+rVV10 and the GGA RPBE are single points on r²SCAN's structures. The periodic images of each stage's fitted dipole are removed by this study's own model of layered dielectrics. Every functional's start, top and end were solved with a search for lower electronic states. This is one step at one site of one model, and another mechanism can be lower. The energies have no vibrations, tunnelling or temperature.", "known_errors": "Against 10 measured activation energies of H₂'s reaction with dangling bonds and of the H's loss, with zero-point terms, HSE06 was 0.35 eV off on average (16% of their size). That missed our marks, but beat predicting no change between like cases. The others' mean misses were: HISS 0.36 eV (17%), r²SCAN 0.39 eV (18%). At the Si and Ge of a channel, its barriers counted from H₂ in the gas were on average 0.33 eV too low (21%), and its energies to free an H atom 0.48 eV too high (18%). Some of the measured barriers count from H₂ dissolved in the oxide, which could move that first error by 0.1 eV (6%) either way. Those are all in Si, SiGe, SiC or SiO₂, and no other material's, passivant's or step's energy was checked. In 162 cases drawn at random, a wider search from another seed found a top over 0.1 eV lower in r²SCAN for 11, by up to 1.05 eV (65% of its barrier). In 124 cases, VASP's r²SCAN barrier on the same structures differed by 0.01 eV on average (0.9%). A site alone was relaxed once from the clean stack's structure, with no search for lower forms. ", "notes": ["In r²SCAN another route's end, with the products placed otherwise, lies 0.51 eV under this one's, so the barrier from there is that much higher."], "conventions": "The reaction energy is the end's less the start's. Each is this route's own local minimum, with the reactants or the products side by side, and their lowest form can lie well under it. Atoms keep their numbers in the clean stack, but for added ones and the site's own H, which follow those, and z runs across the layers. Each near atom is given in one periodic image, so a bond may cross the cell's edge. An IAO charge is an atom's charge in our DFT code's intrinsic atomic orbitals.", "bonds_in_HSE06": {"broken": ["H281–H282"], "formed": ["Si127–H281"]}, "barrier_eV": {"HSE06": 0.51, "HISS": 0.52, "LC-ωPBE": 0.56, "r²SCAN": 0.51, "r²SCAN+rVV10": 0.51, "RPBE": 0.62}, "reverse_barrier_eV": {"HSE06": 0.25, "HISS": 0.33, "LC-ωPBE": 0.35, "r²SCAN": 0.2, "r²SCAN+rVV10": 0.21, "RPBE": 0.18}, "reaction_energy_eV": {"HSE06": 0.26, "HISS": 0.19, "LC-ωPBE": 0.21, "r²SCAN": 0.31, "r²SCAN+rVV10": 0.3, "RPBE": 0.44}, "eV over the neutral dangling bond alone and H₂ in the gas": {"start": {"HSE06": 0.13, "HISS": 0.1, "LC-ωPBE": 0.14, "r²SCAN": 0.08, "r²SCAN+rVV10": -0.02, "RPBE": 0.31}, "top": {"HSE06": 0.64, "HISS": 0.62, "LC-ωPBE": 0.7, "r²SCAN": 0.58, "r²SCAN+rVV10": 0.49, "RPBE": 0.93}, "end": {"HSE06": 0.39, "HISS": 0.29, "LC-ωPBE": 0.35, "r²SCAN": 0.38, "r²SCAN+rVV10": 0.28, "RPBE": 0.75}}, "eV over the neutral passivated site alone and a free H atom": {"start": {"HSE06": -0.16, "HISS": -0.11, "LC-ωPBE": -0.12, "r²SCAN": -0.35, "r²SCAN+rVV10": -0.42, "RPBE": -0.23}, "top": {"HSE06": 0.34, "HISS": 0.41, "LC-ωPBE": 0.44, "r²SCAN": 0.16, "r²SCAN+rVV10": 0.09, "RPBE": 0.39}, "end": {"HSE06": 0.09, "HISS": 0.08, "LC-ωPBE": 0.09, "r²SCAN": -0.04, "r²SCAN+rVV10": -0.12, "RPBE": 0.21}}, "reaction_energy_between_the_separated_parts_eV": {"HSE06": 0.3, "HISS": 0.22, "LC-ωPBE": 0.26, "r²SCAN": 0.43, "r²SCAN+rVV10": 0.41, "RPBE": 0.55}, "agreement_of_the_functionals": {"spread_of_the_barrier": "0.11 eV, or 22% of HSE06's barrier", "all_give_the_reaction_energy_one_sign": true}, "paths": {"HSE06": {"distance_along_it_angstrom": [0.0, 0.63, 1.11, 1.95, 2.52, 3.24, 3.94], "uncorrected_energy_eV": [0.0, 0.01, 0.04, 0.21, 0.51, 0.3, 0.26], "lengths_angstrom": {"Si127–H281": [3.15, 2.79, 2.57, 2.1, 1.58, 1.46, 1.46], "H281–H282": [0.74, 0.74, 0.75, 0.77, 1.12, 2.06, 2.51]}}, "r²SCAN": {"distance_along_it_angstrom": [0.0, 0.6, 1.32, 1.95, 2.66, 3.32, 4.06], "uncorrected_energy_eV": [0.0, 0.01, 0.06, 0.17, 0.51, 0.35, 0.31], "lengths_angstrom": {"Si127–H281": [3.22, 2.83, 2.55, 2.2, 1.58, 1.47, 1.47], "H281–H282": [0.74, 0.74, 0.74, 0.76, 1.12, 1.97, 2.49]}}}, "hydrogen's_vibrations_in_r²SCAN": {"moving_atoms_with_all_others_held": ["H281", "H282"], "harmonic_modes_per_cm": {"start": [29, 213, 253, 335, 353, 4441], "top": ["1102i", 189, 471, 798, 932, 1531], "end": [214, 279, 319, 834, 854, 2283], "H₂ in the gas": [4437]}, "zero_point_energy_to_add_eV": {"barrier": {"H": -0.105, "D": -0.075}, "top_over_H₂_in_the_gas": {"H": -0.03, "D": -0.02}, "reverse_barrier": {"H": -0.053, "D": -0.038}, "reaction_energy": {"H": -0.052, "D": -0.037}}}, "rates": {"about": "Estimates as (kT/h) exp(−barrier/kT), with any zero-point term above, and with no entropy or tunnelling. They are for atoms that already lie as at that end, so the supply of a reactant isn't in them. A barrier under 0.15 eV has none, nor has a path with no top between its ends, or an end that is held or that lies over a dip. The isotope ratio is from the harmonic partition functions of the modes above. An error of 0.1 eV is a factor of 18 at 125 °C, and of 6 at 400 °C.", "forward at 125 °C": {"log10_per_second": {"HSE06": 7.8, "HISS": 7.7, "LC-ωPBE": 7.2, "r²SCAN": 7.8, "r²SCAN+rVV10": 7.8, "RPBE": 6.4}, "spread_in_decades": 1.4, "rate_over_that_with_D_for_every_moving_H": 4.6}, "forward at 400 °C": {"log10_per_second": {"HSE06": 10.1, "HISS": 10.0, "LC-ωPBE": 9.7, "r²SCAN": 10.1, "r²SCAN+rVV10": 10.1, "RPBE": 9.3}, "spread_in_decades": 0.8, "rate_over_that_with_D_for_every_moving_H": 2.9}, "reverse at 125 °C": {"log10_per_second": {"HSE06": 10.4, "HISS": 9.4, "LC-ωPBE": 9.2, "r²SCAN+rVV10": 10.9}, "spread_in_decades": 1.7, "rate_over_that_with_D_for_every_moving_H": 2.0}, "reverse at 400 °C": {"log10_per_second": {"HSE06": 11.7, "HISS": 11.1, "LC-ωPBE": 10.9, "r²SCAN+rVV10": 12.0}, "spread_in_decades": 1.1, "rate_over_that_with_D_for_every_moving_H": 1.7}}, "electrons_in_HSE06": {"gap of Si, eV": 1.13, "start": {"iao_charges": {"H281": -0.02, "H282": 0.01, "Si127": 1.39}, "hirshfeld_spins": {"Si127": 0.66}, "localised orbitals over the valence edge of Si": [{"eV": -0.52, "spin": "up", "filling": 1.0, "largest_shares": {"Si127": 0.58, "O248": 0.11, "O212": 0.1}}]}, "top": {"iao_charges": {"H281": -0.13, "H282": -0.04, "Si127": 1.55}, "hirshfeld_spins": {"H282": 0.5, "Si127": 0.21, "H281": 0.09}, "localised orbitals over the valence edge of Si": [{"eV": -0.17, "spin": "up", "filling": 1.0, "largest_shares": {"H282": 0.46, "H281": 0.19, "Si127": 0.14}}]}, "end": {"iao_charges": {"H281": -0.17, "H282": 0.0, "Si127": 1.57}, "hirshfeld_spins": {"H282": 0.81}}}, "ends_in_HSE06": {"start": [{"atom": "H281", "bonds_angstrom": {"H282": 0.742}}, {"atom": "H282", "bonds_angstrom": {"H281": 0.742}}, {"atom": "Si127", "bonds_angstrom": {"O280": 1.631, "O212": 1.634, "O248": 1.646}, "bond_angles_degrees": [107.8, 110.2, 110.2]}], "end": [{"atom": "H281", "bonds_angstrom": {"Si127": 1.465}}, {"atom": "H282", "bonds_angstrom": {}}, {"atom": "Si127", "bonds_angstrom": {"H281": 1.465, "O280": 1.625, "O212": 1.626, "O248": 1.636}, "bond_angles_degrees": [107.7, 108.5, 109.6, 110.1, 110.3, 110.6]}]}, "near_atoms_in_HSE06_angstrom": {"start": {"H282": [-0.93, 0.66, 0.53], "H281": [-0.41, 0.77, 0.01], "O201": [0.96, -0.43, -2.24], "Si127": [1.5, -0.9, 1.89], "O280": [0.24, -0.29, 2.74], "O255": [1.04, 2.14, -1.51], "O246": [-2.59, -1.34, 0.41], "Si143": [0.96, 1.12, -2.79], "O218": [-2.86, 0.49, -1.54], "O253": [0.87, -2.94, -1.45], "O212": [1.48, -2.52, 2.07], "Si118": [-3.32, -0.98, -1.0], "O259": [-1.06, -3.07, 1.65], "O209": [-0.89, 2.7, 2.37], "O248": [2.91, -0.28, 2.45], "O177": [-0.43, 3.78, -0.04], "Si138": [0.97, 3.63, -0.86], "O190": [3.58, 1.85, 0.96], "Si175": [0.41, -3.71, 1.85], "Si131": [-1.32, 3.83, 1.3], "Si150": [-0.12, 0.12, 4.26], "Si5": [4.06, 0.41, 1.53], "O187": [4.29, -0.68, 0.35]}, "top, those over 0.1 Å from the start": {"H282": [0.0, 0.0, 0.0], "H281": [0.93, -0.4, 0.48]}, "end, those over 0.1 Å from the start": {"H282": [-0.81, 0.82, 0.28], "H281": [1.3, -0.52, 0.49]}}, "other_routes_in_r²SCAN": ["Its top lies 0.08 eV over the given one's.", "Its top lies 0.08 eV over the given one's."], "run_times": ["r²SCAN relaxation in our DFT code (280 atoms): 58 s on 16 vCPUs (AMD EPYC).", "r²SCAN single point with a search for lower states in our DFT code, 4 runs (280 to 281 atoms): 129 to 814 s each on 16 vCPUs (AMD EPYC, Intel Xeon).", "sketches of the reaction's routes from a model of springs: 2 s on 2 vCPUs (AMD EPYC).", "searches for saddles and their ends with a learned potential, and not DFT (281 atoms): 34 s on one shared H100.", "r²SCAN single point in our DFT code, 3 runs (281 atoms): 80 to 175 s each on 16 vCPUs (AMD EPYC, Intel Xeon).", "r²SCAN relaxation of a reaction's end in our DFT code, 7 runs (279 to 281 atoms): 136 to 416 s each on 16 vCPUs (AMD EPYC, Intel Xeon).", "r²SCAN elastic band in our DFT code, 3 runs (281 atoms): 1,141 to 3,368 s each on 32 vCPUs (AMD EPYC).", "r²SCAN single point with a search for lower states in our DFT code (279 atoms): 17 s on one H100.", "HSE06 relaxation in our DFT code (280 atoms): 356 s on 16 vCPUs (AMD EPYC).", "HSE06 single point with a search for lower states in our DFT code, 5 runs (279 to 281 atoms): 36 to 40 s each on one H100.", "HSE06 relaxation of a reaction's end in our DFT code, 3 runs (279 to 281 atoms): 23 to 25 s each on one H100.", "HSE06 elastic band in our DFT code (281 atoms): 220 s on one H100.", "HISS single point with a search for lower states in our DFT code, 4 runs (279 to 281 atoms): 51 to 53 s each on one H100.", "HISS single point with a search for lower states in our DFT code (280 atoms): 61 s on one H200.", "RPBE single point with a search for lower states in our DFT code, 4 runs (280 to 281 atoms): 82 to 540 s each on 16 vCPUs (AMD EPYC, Intel Xeon).", "RPBE single point with a search for lower states in our DFT code (279 atoms): 12 s on one H100.", "r²SCAN+rVV10 single point with a search for lower states in our DFT code, 4 runs (280 to 281 atoms): 128 to 614 s each on 16 vCPUs (AMD EPYC, Intel Xeon).", "r²SCAN+rVV10 single point with a search for lower states in our DFT code (279 atoms): 18 s on one H100.", "LC-ωPBE single point with a search for lower states in our DFT code, 4 runs (279 to 281 atoms): 80 to 86 s each on one H100.", "LC-ωPBE single point with a search for lower states in our DFT code (280 atoms): 78 s on one H200.", "r²SCAN displacements of hydrogen in our DFT code, 3 runs (281 atoms): 687 to 1,178 s each on 16 vCPUs (AMD EPYC, Intel Xeon)."]}